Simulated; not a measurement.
{"formula": "C15H18BrNO3", "space_group": "P2_1", "property": "relaxed structure and formation energy", "method": {"name": "r²SCAN+rVV10", "program": "dft", "known_error": "On molecular and organic crystals with hydrogen in our tests, none with a Hubbard U, it put 14 formation energies 0.1 eV per atom below their measured enthalpies, and made volumes 5% too small, on average. Its competing phases and elements may have used any of our builds. Put on one zero, their energies agreed within 0.13 meV per atom in nine of ten, but about one magnetic run in fifty ended in another state."}, "notes": ["The hull is built from a list of measured and predicted phases of these elements, in the same method. Most of those were relaxed by a learned potential and then loosely by DFT, which in a few left the potential's cell as it was.", "The formation energy leaves out zero-point energy, which matters with so much hydrogen.", "The cohesive energy is relative to free atoms, and not to free molecules.", "An organic compound can lie far above the hull and still keep, since its bonds change only over high barriers.", "The groups are judged by their atoms' distances, and leave out bonds to metals.", "A label such as C1 counts that element's sites, in the structure's order.", "The formation energy is relative to graphite, H₂ molecules, O₂ molecules, N₂ molecules and solid Br₂.", "Our list of phases has no other structure of this formula, so none was compared.", "In a crystal of molecules, the gap in r²SCAN+rVV10 was typically 35 to 45% narrower than by G₀W₀ in our tests."], "values": {"formation_energy_eV_per_atom": -0.148, "energy_above_hull_meV_per_atom": 267, "cohesive_energy_eV_per_atom": 4.69, "band_gap_eV": 2.86, "gap_is_direct": false, "least_direct_gap_eV": 2.9, "density_g_per_cm3": 1.61, "volume_Å3_per_atom": 9.24, "magnetic_order": "none", "covalent_groups_of_non_metals_per_formula_unit": {"C15H18BrNO3": 1}, "dimensions_of_bonding": 0, "is_polar": true, "nearest_neighbours_Å": {"H–O": 0.97, "C–H": 1.08, "O–N": 1.22, "C–C": 1.39, "C–Br": 1.9}, "neighbours": {"C1, C2, C3 and C5": "2 H at 1.09 to 1.10 Å (105 to 107° apart) and 2 C at 1.51 to 1.53 Å (C–C–C 108 to 112°)", "C4, C6 and C9": "1 H at 1.09 to 1.10 Å and 3 C at 1.50 to 1.54 Å", "C7, C8, C12 and C13": "1 H at 1.08 to 1.09 Å and 2 C at 1.39 to 1.40 Å (C–C–C 119 to 121°)", "C10": "3 C (1 at 1.39, 1 at 1.40 and 1 at 1.50 Å)", "C11": "2 C at 1.39 Å (122° apart) and 1 Br at 1.90 Å", "C14": "1 H at 1.09 Å, 1 O at 1.41 Å and 2 C at 1.52 and 1.58 Å", "C15": "1 H at 1.09 Å, 1 N at 1.49 Å and 2 C at 1.54 and 1.58 Å", "H1, H2, H3, H4, H5, H6, H7, H8, H9, H10, H11, H12, H13, H14, H15, H16 and H18": "1 C at 1.08 to 1.10 Å", "H17": "1 O at 0.97 Å, facing 1 O at 2.23 Å (O–H···O 140°)", "O1 and O2": "1 N at 1.22 to 1.23 Å", "O3": "1 H at 0.97 Å and 1 C at 1.41 Å", "N": "2 O at 1.22 and 1.23 Å (124° apart) and 1 C at 1.49 Å", "Br": "1 C at 1.90 Å"}, "lowest_mixture_of_other_formulas": [{"formula": "C", "share_of_atoms": 0.342}, {"formula": "CH4", "space_group": "I-43m", "share_of_atoms": 0.263, "formation_energy_eV_per_atom": -0.258, "structure_is_from": "the Materials Project"}, {"formula": "H2O", "space_group": "R-3", "share_of_atoms": 0.237, "formation_energy_eV_per_atom": -1.067, "structure_is_from": "the Materials Project"}, {"formula": "NH4Br", "space_group": "P-43m", "share_of_atoms": 0.158, "formation_energy_eV_per_atom": -0.6, "structure_is_from": "the Materials Project"}], "energy_above_that_mixture_meV_per_atom": 267}, "structure": {"cell": {"a": 7.289, "b": 6.233, "c": 15.733, "beta": 100.61}, "sites": [["C", "2a", 0.1008, -0.0027, 0.2417], ["C", "2a", 0.0782, 0.3913, 0.94], ["C", "2a", 0.1337, 0.8862, 0.0908], ["C", "2a", 0.1089, 0.5, 0.7884], ["C", "2a", 0.1821, 0.8327, 0.1871], ["C", "2a", 0.1631, 0.5499, 0.8847], ["C", "2a", 0.1787, 0.7708, 0.5903], ["C", "2a", 0.1929, 0.7312, 0.5047], ["C", "2a", 0.2221, 0.6658, 0.7473], ["C", "2a", 0.2395, 0.6211, 0.6553], ["C", "2a", 0.2697, 0.5383, 0.4847], ["C", "2a", 0.3156, 0.4282, 0.6326], ["C", "2a", 0.3312, 0.3853, 0.5476], ["C", "2a", 0.3748, 0.5598, 0.897], ["C", "2a", 0.4099, 0.6696, 0.8111], ["H", "2a", 0.138, 0.9586, 0.3106], ["H", "2a", 0.1246, 0.6745, 0.1975], ["H", "2a", 0.1145, 0.4335, 1.0085], ["H", "2a", 0.119, 0.9215, 0.6065], ["H", "2a", 0.1125, 0.7123, 0.8957], ["H", "2a", 0.157, 0.157, 0.2326], ["H", "2a", 0.136, 0.2311, 0.9328], ["H", "2a", 0.1447, 0.8491, 0.455], ["H", "2a", 0.1918, 0.0439, 0.0795], ["H", "2a", 0.1625, 0.3391, 0.7778], ["H", "2a", 0.1985, 0.7696, 0.0538], ["H", "2a", 0.1556, 0.8223, 0.7507], ["H", "2a", 0.333, 0.8166, 0.208], ["H", "2a", 0.3644, 0.3082, 0.6817], ["H", "2a", 0.3903, 0.2354, 0.5307], ["H", "2a", 0.432, 0.3976, 0.897], ["H", "2a", 0.4709, 0.0692, 0.9881], ["H", "2a", 0.5227, 0.5924, 0.7862], ["O", "2a", 0.3507, 0.4159, 0.1539], ["O", "2a", 0.369, 0.0289, 0.8466], ["O", "2a", 0.4628, 0.6718, 0.9714], ["N", "2a", 0.4809, 0.8895, 0.8343], ["Br", "2a", 0.2914, 0.4799, 0.3682]], "relaxed_in": "r²SCAN+rVV10", "before_relaxation": {"source": "a measured one from the Crystallography Open Database", "space_group": "P2_1", "cell": {"a": 7.623, "b": 6.294, "c": 15.896, "beta": 100.64}, "sites": [["C", "2a", 0.0819, 0, 0.2409], ["C", "2a", 0.0917, 0.3905, 0.938], ["C", "2a", 0.1119, 0.8896, 0.0913], ["C", "2a", 0.1199, 0.5002, 0.7884], ["C", "2a", 0.1622, 0.8412, 0.1864], ["C", "2a", 0.1731, 0.5509, 0.8839], ["C", "2a", 0.1798, 0.7593, 0.5904], ["C", "2a", 0.1911, 0.7217, 0.5066], ["C", "2a", 0.2288, 0.6617, 0.7468], ["C", "2a", 0.2447, 0.6182, 0.6555], ["C", "2a", 0.27, 0.5347, 0.4864], ["C", "2a", 0.3213, 0.4306, 0.6333], ["C", "2a", 0.336, 0.3908, 0.5483], ["C", "2a", 0.3749, 0.559, 0.8948], ["C", "2a", 0.4092, 0.6646, 0.8104], ["H", "2a", 0.1125, 0.9594, 0.302], ["H", "2a", 0.1204, 0.6966, 0.1973], ["H", "2a", 0.1223, 0.43, 0.9993], ["H", "2a", 0.1254, 0.8871, 0.6044], ["H", "2a", 0.1282, 0.6959, 0.8945], ["H", "2a", 0.1303, 0.1438, 0.2343], ["H", "2a", 0.1403, 0.247, 0.9311], ["H", "2a", 0.1458, 0.8218, 0.4633], ["H", "2a", 0.1606, 0.03, 0.0795], ["H", "2a", 0.165, 0.3548, 0.7786], ["H", "2a", 0.1652, 0.7813, 0.0585], ["H", "2a", 0.1719, 0.8042, 0.7488], ["H", "2a", 0.2938, 0.8434, 0.2035], ["H", "2a", 0.3641, 0.3286, 0.6763], ["H", "2a", 0.3915, 0.2643, 0.5338], ["H", "2a", 0.4219, 0.4103, 0.8975], ["H", "2a", 0.4702, 0.0882, 0.9996], ["H", "2a", 0.4996, 0.58, 0.7865], ["O", "2a", 0.3621, 0.4138, 0.1631], ["O", "2a", 0.374, 0.0215, 0.8443], ["O", "2a", 0.4617, 0.6711, 0.9682], ["N", "2a", 0.4779, 0.8859, 0.8304], ["Br", "2a", 0.2909, 0.4785, 0.3709]]}}, "measured": ["Measured at 193 K: a = 7.623 Å, b = 6.294 Å, c = 15.896 Å and β = 100.64° (Journal of Organic Chemistry, 2005; COD 4020174). The relaxed volume is 6.3% smaller. In the measured cell, the relaxed fractional coordinates put every atom but H within 0.18 Å of its measured place, and every H within 0.35 Å. A measured place of H is often rough, above all where it was found with X-rays, which hardly see H and put it too near the atom that it is bonded to."], "notes_on_the_results": {"notes": ["DFT reaches this structure both by itself and after a learned potential has taken the relaxation's first steps. No distortion of lower symmetry was looked for, except any that an order of spins or orbitals brings, so the crystal may be unstable against one.", "Its volume ends 6% smaller than in the measured structure from which it began. The calculation leaves out thermal and zero-point expansion.", "The strongest bonds, judged by their lengths, form separate C₁₅H₁₈O₃NBr groups, and the shortest contact between those is H–H at 2.01 Å. Between atoms other than H it is C–O at 2.96 Å.", "No moments survive from a start with parallel spins.", "The band gap is indirect, from Γ to the zone-boundary point k = (0.5, 0.5, −0.5). The least direct gap lies at Γ. Here k is in the reciprocal axes of the conventional cell."]}, "run_times": {"relaxation_and_ground_state": ["The learned potential PET-MAD, first guess at the structure, which DFT may not use (76 atoms): 69 s on 4 vCPUs (AMD EPYC).", "r²SCAN+rVV10 single point, 2 runs (76 atoms, 12 k-points, spin-polarised): 12 to 25 s each on 16 vCPUs.", "r²SCAN+rVV10 relaxation, 4 runs (76 atoms): from 12 s (18 k-points, 2 steps) to 48 s (12 k-points, 14 steps) on 16 vCPUs (AMD EPYC), summing to 1.8 min.", "r²SCAN+rVV10 single point with band energies, 2 runs (76 atoms, 18 k-points): 18 s (bands at 26 k-points) and 30 s (bands at 41 k-points) on 16 vCPUs (AMD EPYC).", "Together these used 56 vCPU-minutes."]}}